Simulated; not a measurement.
{"formula": "Er6Mn23", "space_group": "Fm-3m", "property": "relaxed structure and formation energy", "method": {"name": "r²SCAN", "program": "our DFT code", "known_error": "On magnetic metals in our tests, it missed measured formation enthalpies by 0.08 eV per atom and volumes by 2% on average. Its competing phases and elements may have used any of our builds. Put on one zero, their energies agreed within 0.13 meV per atom in nine of ten, but about one magnetic run in fifty ended in another state."}, "notes": ["A learned potential took the relaxation's first steps, and DFT finished it. No distortion of lower symmetry was looked for, except any that an order of spins or orbitals brings, so the crystal may be unstable against one.", "The hull is built from a list of measured and predicted phases of these elements, in the same method. Most of those were relaxed by a learned potential and then loosely by DFT, which in a few left the potential's cell as it was.", "The states at the Fermi level are averaged over about 0.1 eV.", "A label such as Mn1 counts that element's sites, in the structure's order.", "Our list of phases has no other structure of this formula, so none was compared.", "Er is calculated as trivalent, with its 4f electrons held in the core, so their moment and levels are left out. Its PAW file is pslibrary's, regenerated with an added f projector that was set by agreement with VASP.", "Holding 4f in the core leaves false steps in formation energy from one lanthanide to the next. The energy above the hull mostly cancels these steps. A frozen 4f shell overstates the lanthanides' contraction.", "r²SCAN can give a metal moments that are too large, or that the real one lacks, and can choose the wrong order.", "r²SCAN's large moments on Mn made several metals' volumes over 5% too large in our tests."], "values": {"formation_energy_eV_per_atom": -0.118, "energy_above_hull_meV_per_atom": 0, "band_gap_eV": 0.0, "states_at_fermi_level_per_eV_per_atom": 0.43, "unenhanced_sommerfeld_coefficient_mJ_per_K2_per_mol_of_atoms": 1.02, "density_g_per_cm3": 7.46, "volume_Å3_per_atom": 17.41, "magnetic_order_without_4f_moments": "ferrimagnetic", "kind_of_order_is_decided_in_this_method": true, "net_moment_without_4f_moments_μB_per_formula_unit": 34.83, "dimensions_of_bonding": 3, "is_polar": false, "nearest_neighbours_Å": {"Mn–Mn": 2.59, "Er–Mn": 3.09}, "neighbours": {"Er": "12 Mn (4 at 3.09, 4 at 3.19 and 4 at 3.21 Å) and 4 Er at 3.64 Å", "Mn1": "8 Mn at 2.62 Å [cube]", "Mn2": "8 Mn (4 at 2.59 and 4 at 2.78 Å) and 4 Er at 3.21 Å [icosahedron]", "Mn3": "10 Mn at 2.62 to 3.02 Å and 3 Er at 3.09 Å", "Mn4": "9 Mn (3 at 2.59, 3 at 2.60 and 3 at 2.77 Å) and 3 Er at 3.19 Å [icosahedron]"}, "lowest_mixture_of_other_formulas": [{"formula": "ErMn5", "space_group": "Amm2", "share_of_atoms": 0.759, "formation_energy_eV_per_atom": -0.068, "structure_is_by_analogy": true}, {"formula": "ErMn2", "space_group": "Fd-3m", "share_of_atoms": 0.241, "formation_energy_eV_per_atom": -0.118, "structure_is_from": "the Materials Project"}], "energy_above_that_mixture_meV_per_atom": -38}, "structure": {"cell": {"a": 12.639}, "sites": [["Er", "24e", 0.2963, 0, 0], ["Mn", "4a", 0, 0, 0], ["Mn", "24d", 0, 0.25, 0.25], ["Mn", "32f", 0.1195, 0.1195, 0.1195], ["Mn", "32f", 0.3226, 0.3226, 0.3226]], "relaxed_in": "r²SCAN", "before_relaxation": {"source": "a calculated one from the Materials Project", "space_group": "Fm-3m", "cell": {"a": 11.952}, "sites": [["Er", "24e", 0.2961, 0, 0], ["Mn", "4a", 0, 0, 0], ["Mn", "24d", 0, 0.25, 0.25], ["Mn", "32f", 0.1216, 0.1216, 0.1216], ["Mn", "32f", 0.3228, 0.3228, 0.3228]]}}, "measured": ["The measured magnetic order is ferrimagnetic, by magnetisation measurements (DeSavage et al., Journal of Applied Physics, 1965). The calculation holds the 4f electrons of Er in the core, and so leaves out their moments.", "A real order can be non-collinear, or repeat over a longer distance than any of the few arrangements that are calculated."], "notes_on_the_results": {"notes": ["The formation energy is relative to hcp Er (taken without spin, though weak 5d moments would lower that metal by about 20 meV per atom in r²SCAN with 4f frozen) and antiferromagnetic δ-Mn (lower in r²SCAN than its usual form)."]}, "run_times": {"relaxation_and_ground_state": ["The learned potential PET-OMat, first guess at the structure, which DFT may not use (29 atoms): 8 s on 4 vCPUs (AMD EPYC).", "Our DFT code, r²SCAN single point, with its SCF unconverged (29 atoms, 3×3×3 k-mesh, spin-polarised): 3.9 min on 4 vCPUs (AMD EPYC).", "Our DFT code, r²SCAN single point (29 atoms, 3×3×3 k-mesh, spin-polarised): 3.5 min on 16 vCPUs (AMD EPYC).", "Our DFT code, r²SCAN relaxation, 4 runs (29 atoms, 5×5×5 k-mesh, spin-polarised): from 17 s (2 steps) to 1.7 min (6 steps) on 16 vCPUs (AMD EPYC), summing to 3.9 min.", "Our DFT code, r²SCAN single point, 82 runs (spin-polarised): from 9 s (29 atoms, 5×5×5 k-mesh, light settings) to 2.8 min (58 atoms, 64 k-points, light settings) on 16 vCPUs (AMD EPYC), summing to 74 min.", "Our DFT code, r²SCAN single point with band energies, 2 runs (29 atoms, 6×6×6 k-mesh, spin-polarised): 41 s (bands at 8 k-points) and 50 s (bands at 32 k-points) on 16 vCPUs (AMD EPYC).", "Together these used 22 vCPU-hours."]}}